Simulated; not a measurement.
{"reaction": "[Co(H₃SiO₄)(H₂O)₅]²⁺ ⇌ [Co(H₃SiO₄)(OH)(H₂O)₄]⁺ + H⁺", "what": "Loss of a proton from Co(III) with 1 × silicate, at a net charge of +2", "ligand": {"name": "silicate", "as_a_neutral_molecule": "H₄SiO₄", "SMILES_without_its_movable_protons,_and_with_its_donors_numbered": "[O-:1][Si]([O-:2])([O-:3])[O-:4]"}, "about": "An equilibrium in water at 25 °C and infinite dilution, of the sort that decides what wet etches, cleans and polishes dissolve and keep in solution. A complex here has one central atom, and is given in its lowest form found, with whatever number of bound waters that has. Ions and ligands are crossed to fill series, so many of these species would really precipitate, polymerise or react further, or form too slowly to be seen, and none of that is considered.", "series": ["Loss of a proton from M(III) with 1 × silicate, at a net charge of +2", "Loss of a proton from Co(III) with 1 × L, at a net charge of +2", "Loss of a proton from Co(III) with n × silicate, at a net charge of +3 − n", "Loss of a proton from Co(III) with 1 × silicate, at a net charge of q"], "method": {"solvent": "There are two models of the water, both inside a continuum. The fuller one gives each solute 12 explicit outer waters, beyond any that are bound to its centre. The other has no outer waters. The continuum has no hydrogen bonds, and hydrates small or highly charged ions too weakly, so without outer waters a reaction that neutralises charge is often too favourable by many powers of ten.", "structures": "The learned potential OrbMol-v2, with a cheap continuum and corrections from DFT, searched the number of bound waters, the donors, the protons' places, the shape and the conformation. The lowest forms were then relaxed in B3LYP-D4 by PySCF, in C-PCM water with SMD's radii, with def2-SVP on H to F, def2-TZVP on heavier atoms (less the main groups' f functions), and diffuse functions on N, chalcogens and halogens. They were ranked by their free energy in ωB97M-V, the main method, less 8 kJ/mol for each bound water, which is our estimate of its gain from outer waters. The lowest was given outer waters, as were any close second and any likely form with one or two more bound waters, which may last only among outer ones. The lowest of those was then taken, by that method and the potential's vibrations, or by DFT's own where those were in doubt. It's used in every method. The model with no outer waters uses the form from which that cluster was begun, which needn't be its own lowest. Except under its clusters, a species is described below as it is with no outer waters.", "outer_waters": "The learned potential searched about 250 arrangements of the outer waters on that form, and B3LYP-D4 relaxed the whole of the likeliest cluster in which the solute keeps its protons and ligands. Its vibrations are from one-sided differences of DFT's forces, less the potential's estimate of their anharmonic error. A solute X has the chemical potential of X(H₂O)₁₂, less that of (H₂O)₁₂ at a twelfth of the liquid's concentration. One minimum so stands for the liquid's many arrangements. Bound waters may come off as it relaxes, which leaves more than 12 outer ones, and those further ones are subtracted at water's own chemical potential. The solute's conformation isn't searched again among the waters, so it may keep an inner hydrogen bond that they would really open. A free ligand, or an ion with only water's ligands, usually has the mean of two or three independent searches. Any CCSD(T) value with outer waters is ωB97M-V's, plus what CCSD(T) changes in the reaction without them, in which each proton is for this counted as H₃O⁺ less H₂O. There is none if a species has another form among the waters.", "free_energies": "All methods share the terms for nuclear motion: a rigid rotor with B3LYP-D4's unscaled harmonic vibrations, from differences of its forces, with Grimme's free-rotor entropy for modes under about 100 cm⁻¹. Small imaginary wavenumbers, which waters' nearly free turns often give, count as real. The terms include the spin's multiplicity and the symmetry number, which for a complex and its clusters is that of its donors on the nearest ideal polyhedron, halved if it's chiral and its ligand isn't. A linear complex has the whole molecule's, if that is larger. Other forms, conformers and orbital degeneracy aren't counted. Solutes are at 1 mol/L, and water is the pure liquid.", "stand_ins": "So it searched again, with a closed-shell element standing in for the centre, for the forms of [Co(H₃SiO₄)(H₂O)₅]²⁺, and for the forms of [Co(H₃SiO₄)(OH)(H₂O)₄]⁺. DFT relaxed both results with the real element, and the second was taken if it was clearly lower or a new form.", "energies": "Final energies are single points by PySCF, in the def2-TZVPD basis with density fitting, in SMD's continuum of water at 25 °C, with SMD18's radii for Br and I and at least 2 Å for each metal. Elements past Kr have def2's scalar-relativistic core potentials, and there is no other relativity, no spin–orbit coupling and no counterpoise correction. The second continuum is C-PCM, with 1.2 times the van der Waals radii (1.32 Å for H, and at least 2.4 Å for metals) and no surface tensions. The values in a vacuum are on the same structures. There most ions with two or more negative charges don't bind their last electrons, which only the basis holds in. CCSD(T) is a composite estimate of its basis limit in a vacuum, with ωB97M-V's solvation energy added: Hartree–Fock in quadruple zeta, MP2's correlation extrapolated from triple and quadruple zeta (both by PySCF), and Psi4's DLPNO-CCSD(T) less its local MP2 in triple zeta, with its normal cut-offs, but for a tight one on pairs and looser ones on triples. The bases are jun-cc-pV(n+d)Z for H, B to F and Al to Cl, cc-pwCVnZ for the d block, and aug-cc-pwCVnZ less its highest diffuse shell for the heavier p block, with core potentials from Cu on. The d block's outer cores and the heavier p block's d shells are correlated, and other cores are frozen. On 14 small reactions of ours, the local approximation was 0.014 eV (0.6% of their mean size) from canonical CCSD(T) on average, and at most 0.04 eV (3%), and bound every complex a little too weakly.", "water": "With outer waters, a water molecule's chemical potential is the step from (H₂O)₁₂ to (H₂O)₁₃, by the means of about 16 searches of each. Without them, it's that of one molecule in the continuum, at 55.34 mol/L.", "protons": "With outer waters, the proton's chemical potential is calculated, as the step from (H₂O)₁₂ to H⁺(H₂O)₁₂. Without them it isn't calculated: its hydration free energy is −1112.5 kJ/mol, which Tissandier and colleagues derived from measurements (as given by Kelly, Cramer and Truhlar, J. Phys. Chem. B 111, 408).", "properties": "Charges, spins and Wiberg's bond orders are of ωB97M-V's orbitals in SMD, in intrinsic atomic orbitals that are built on the free atoms' Hartree–Fock orbitals. The frontier levels are that calculation's too, where the lowest empty one is often a diffuse state, and the dipole is about the centre of mass.", "tests": "Of 464 species that were searched again with twice the starts, 13 came out over 14 kJ/mol lower with outer waters, which is 2.5 powers of ten in a constant, and 13 as much higher. The largest fall was 25 kJ/mol. Of 925 searches of outer waters on ions that had several, 1 ended over 25 kJ/mol above their middle one, or the lower of two. Such a stray is left out, but wouldn't be noticed in a complex with a ligand, which nearly always has only one. In 189 reactions with no outer waters, ωB97M-V/def2-QZVPPD was 2.9 kJ/mol from the main method on average (4.2% of their free energies' mean size). In 189 reactions with no outer waters, ωB97M-V by Psi4 was 0.9 kJ/mol from the main method on average (1.3% of their free energies' mean size).", "runs": "The runs below include those on rival forms, whose warnings needn't apply to the forms that are used."}, "results": [{"model": "with 12 outer waters", "equation": "[Co(H₃SiO₄)(H₂O)₅]²⁺ ⇌ [Co(H₃SiO₄)(OH)(H₂O)₄]⁺ + H⁺", "known_error": "Against 183 pKa values of complexes and oxoacids that were measured, or follow from measured constants, ωB97M-V's values with 12 outer waters were 1.6 powers of ten off on average (26% of their mean size), with a mean error of −0.3. The other methods' average misses were: PBE0-D3(BJ) 2.2, r²SCAN-D4 2.6, CCSD(T) 2.1 (on 81). Between like-charged cases that differ only in the ion or the ligand, the 1548 changes were off by 55% of their measured mean size, and 90% of the 1221 of a power of ten or more had the right sign. Within one oxidation state, the 563 changes were off by 80% of their measured mean size, and 85% of the 362 of a power of ten or more had the right sign. The check of ωB97M-V, whose marks were 2 powers of ten, 50% and 85%, was missed. For the 27 with this case's charges, the mean error was −0.4, with a standard deviation of 1.6. For the 2 with this ligand, the mean error was +1.0. Too few have this ion to give an error for those.", "scatter": "Independent searches of one solute's outer waters scatter by about 6 kJ/mol, which here is a standard deviation of about 1.4 in the value.", "pKa": {"ωB97M-V": 4.9, "PBE0-D3(BJ)": 3.7, "r²SCAN-D4": 3.0, "CCSD(T)": 3.9}, "agreement": "The 4 methods agree in sign, and span 1.9, or 39% of ωB97M-V's value. They share the structures and the model of the water, whose errors aren't in that spread."}, {"model": "with no outer waters", "equation": "[Co(H₃SiO₄)(H₂O)₅]²⁺ ⇌ [Co(H₃SiO₄)(OH)(H₂O)₄]⁺ + H⁺", "known_error": "Against 184 pKa values of complexes and oxoacids that were measured, or follow from measured constants, ωB97M-V's values with no outer waters were 3.7 powers of ten off on average (61% of their mean size), with a mean error of −1.6. The other methods' average misses were: PBE0-D3(BJ) 3.7, r²SCAN-D4 3.6, LC-ωPBE-D3(BJ) 3.8, CCSD(T) 4.3 (on 98). Between like-charged cases that differ only in the ion or the ligand, the 1583 changes were off by 91% of their measured mean size, and 87% of the 1256 of a power of ten or more had the right sign. Within one oxidation state, the 564 changes were off by 118% of their measured mean size, and 85% of the 363 of a power of ten or more had the right sign. The check of ωB97M-V, whose marks were 2 powers of ten, 50% and 85%, was missed. For the 27 with this case's charges, the mean error was −3.1, with a standard deviation of 2.6. For the 2 with this ligand, the mean error was +2.7. Too few have this ion to give an error for those.", "pKa": {"ωB97M-V": -2.9, "PBE0-D3(BJ)": -0.2, "r²SCAN-D4": -2.0, "LC-ωPBE-D3(BJ)": -0.2, "CCSD(T)": -2.2}, "agreement": "The 5 methods agree in sign, and span 2.7, or 93% of ωB97M-V's value. They share the structures and the model of the water, whose errors aren't in that spread.", "in_another_continuum": {"ωB97M-V in C-PCM": -6.3}}], "free_energy's_parts_kJ_per_mol": {"ωB97M-V energy in a vacuum": 623.7, "ωB97M-V SMD solvation": 530.2, "the protons' cited hydration": -1112.5, "B3LYP-D4 nuclear motion, with spin and symmetry": -58.0, "total with no outer waters": -16.6, "ωB97M-V change to the model with outer waters": 44.6, "total with 12 outer waters": 28.0}, "species": [{"species": "[Co(H₃SiO₄)(H₂O)₅]²⁺", "spin": "singlet", "spins_tried": ["singlet", "quintet"], "coordination_number": 6, "shape": "octahedral", "opposite_each_other": ["H₂O and H₂O", "H₂O and H₂O", "H₂O and O of H₃SiO₄"], "bonds_to_the_centre": [{"donor": "O of H₃SiO₄", "B3LYP-D4_lengths_Å": [1.858], "ωB97M-V_bond_orders": [0.49]}, {"donor": "H₂O", "B3LYP-D4_lengths_Å": [1.921, 1.922, 1.924, 1.926, 1.954], "ωB97M-V_bond_orders": [0.36, 0.36, 0.34, 0.35, 0.28]}], "ωB97M-V_charges_e": {"Co": 1.51, "H₃SiO₄": -0.48, "H₂O, on average": 0.19}, "the_ligands'_movable_protons_are_on": {"O": 3}, "most_positive_proton": {"on": "O", "ωB97M-V_charge_e": 0.453, "B3LYP-D4_bond_length_Å": 0.975}, "ωB97M-V_levels_eV": {"highest filled": -11.397, "lowest empty": -0.982}, "ωB97M-V_dipole_D": 10.07, "ωB97M-V_SMD_solvation_energy_kJ_per_mol": -911.4, "CCSD_T1_diagnostic": 0.0243, "B3LYP-D4_zero_point_energy_kJ_per_mol": 472.2, "symmetry_number": 4, "searched": {"relaxations by the learned potential": 1540, "constitutions ranked by DFT": 69, "forms that DFT began to relax": 19}, "other_forms": [{"form": "[Co(H₃SiO₄)(H₂O)₅]²⁺", "spin": "quintet", "shape": "octahedral", "donors": {"O of H₃SiO₄": 1, "H₂O": 5}, "the_ligands'_movable_protons_are_on": {"O": 3}, "free_energy_above_it_with_no_outer_waters_kJ_per_mol": {"ωB97M-V": 7.7, "PBE0-D3(BJ)": -29.1, "r²SCAN-D4": -0.1, "LC-ωPBE-D3(BJ)": 3.3}}], "B3LYP-D4_harmonic_wavenumbers_cm⁻¹": "57 87 118 138 164 173 195 197 205 215 230 234 241 260 270 273 284 300 309 339 350 388 397 407 420 430 436 463 500 502 551 634 669 694 760 774 783 794 805 812 814 834 867 870 931 1012 1015 1039 1576 1596 1608 1610 1621 3218 3245 3678 3686 3709 3735 3739 3751 3761 3776 3792 3797 3802", "B3LYP-D4_atoms_Å": "Co 0.000 0.000 0.000; O 0.293 0.973 1.556; Si 0.792 0.384 2.963; O -0.313 -0.780 3.369; O 2.269 -0.297 2.683; O 0.979 1.502 4.131; O -1.091 -1.317 0.877; O 1.073 1.302 -0.930; O -1.566 1.085 -0.267; O 1.559 -1.098 0.229; O -0.375 -0.873 -1.708; H -0.169 -1.385 4.114; H 2.733 -0.815 3.359; H 0.199 1.910 4.537; H -0.959 -1.282 1.866; H -2.037 -1.137 0.722; H 1.915 0.925 -1.247; H 1.320 1.991 -0.284; H -1.549 1.821 0.373; H -1.602 1.490 -1.154; H 2.021 -0.936 1.097; H 1.357 -2.050 0.194; H -0.650 -1.803 -1.614; H 0.386 -0.885 -2.318", "forms_compared_with_outer_waters": {"about": "Each is from its own search, and as DFT left it. Their free energies are by ωB97M-V and the learned potential's vibrations, and are unsure by about 10 kJ/mol. ", "forms": [{"form": "[Co(H₃SiO₄)(H₂O)₅]²⁺", "spin": "singlet", "shape": "octahedral", "donors": {"O of H₃SiO₄": 1, "H₂O": 5}, "the_ligands'_movable_protons_are_on": {"O": 3}, "free_energy_kJ_per_mol": 0}, {"form": "[Co(H₃SiO₄)(H₂O)₅]²⁺", "spin": "quintet", "shape": "octahedral", "donors": {"O of H₃SiO₄": 1, "H₂O": 5}, "the_ligands'_movable_protons_are_on": {"O": 3}, "free_energy_kJ_per_mol": 25}]}, "its_clusters_with_outer_waters": [{"hydrogen_bonds_given_to_the_outer_waters": 11, "hydrogen_bonds_taken_from_them": 3, "ωB97M-V_charge_on_them_e": 0.83, "B3LYP-D4_bonds_to_the_centre_Å": {"O of H₃SiO₄": [1.855], "H₂O": [1.922, 1.936, 1.936, 1.938, 1.955]}, "ωB97M-V_chemical_potential_less_that_with_no_outer_waters_kJ_per_mol": -67.0}], "the_first_cluster's_B3LYP-D4_atoms_Å": "Co 0.000 0.000 0.000; O 0.415 0.689 1.671; Si 0.679 -0.128 3.026; O -0.673 -1.016 3.327; O 1.907 -1.217 2.873; O 1.058 0.942 4.213; O -1.441 -1.073 0.720; O 1.463 1.037 -0.729; O -1.183 1.492 -0.259; O 1.185 -1.520 0.209; O -0.507 -0.687 -1.758; H -0.654 -1.770 3.974; H 2.814 -0.851 2.661; H 0.444 1.729 4.254; H -1.329 -1.165 1.702; H -2.332 -0.636 0.580; H 2.305 0.496 -0.751; H 1.676 1.804 -0.117; H -0.954 2.255 0.345; H -1.198 1.858 -1.200; H 1.503 -1.656 1.134; H 0.741 -2.350 -0.108; H -0.609 -1.663 -1.679; H 0.172 -0.563 -2.490; O -1.307 2.542 -2.661; H -1.830 1.994 -3.267; H -0.386 2.515 -3.013; O 1.345 2.233 -3.237; H 1.999 2.924 -3.418; H 1.500 1.936 -2.312; O 1.236 -0.454 -3.738; H 1.367 0.520 -3.798; H 0.830 -0.712 -4.580; O 3.715 -0.374 -0.634; H 4.384 -0.297 -1.333; H 3.380 -1.285 -0.686; O -0.653 2.999 4.048; H -0.431 3.801 4.544; H -0.630 3.264 3.098; O 2.100 3.137 0.783; H 2.657 3.798 0.345; H 2.564 2.896 1.627; O -0.526 3.559 1.323; H 0.447 3.557 1.134; H -0.854 4.421 1.024; O -0.232 -3.373 -1.092; H 0.220 -3.989 -1.689; H -0.927 -3.892 -0.657; O 4.236 -0.119 2.145; H 4.148 -0.129 1.168; H 4.055 0.807 2.419; O -0.596 -3.018 5.112; H -1.467 -3.391 5.322; H -0.072 -3.776 4.805; O 3.257 2.317 3.105; H 3.731 2.943 3.673; H 2.543 1.928 3.660; O -3.663 0.316 0.334; H -3.066 1.015 -0.002; H -4.203 0.051 -0.428"}, {"species": "[Co(H₃SiO₄)(OH)(H₂O)₄]⁺", "spin": "singlet", "spins_tried": ["singlet", "quintet"], "coordination_number": 6, "shape": "octahedral", "opposite_each_other": ["H₂O and H₂O", "H₂O and O of H₃SiO₄", "H₂O and OH"], "bonds_to_the_centre": [{"donor": "O of H₃SiO₄", "B3LYP-D4_lengths_Å": [1.87], "ωB97M-V_bond_orders": [0.48]}, {"donor": "OH", "B3LYP-D4_lengths_Å": [1.857], "ωB97M-V_bond_orders": [0.55]}, {"donor": "H₂O", "B3LYP-D4_lengths_Å": [1.934, 1.934, 1.973, 1.983], "ωB97M-V_bond_orders": [0.33, 0.34, 0.27, 0.25]}], "ωB97M-V_charges_e": {"Co": 1.48, "H₃SiO₄": -0.65, "H₂O, on average": 0.17, "OH": -0.51}, "the_ligands'_movable_protons_are_on": {"O": 3}, "most_positive_proton": {"on": "O", "ωB97M-V_charge_e": 0.444, "B3LYP-D4_bond_length_Å": 0.974}, "ωB97M-V_levels_eV": {"highest filled": -10.512, "lowest empty": -0.241}, "ωB97M-V_dipole_D": 13.66, "ωB97M-V_SMD_solvation_energy_kJ_per_mol": -381.2, "CCSD_T1_diagnostic": 0.0263, "B3LYP-D4_zero_point_energy_kJ_per_mol": 436.6, "symmetry_number": 1, "searched": {"relaxations by the learned potential": 660, "constitutions ranked by DFT": 55, "forms that DFT began to relax": 27}, "other_forms": [{"form": "[Co(H₃SiO₄)(OH)(H₂O)₄]⁺", "spin": "quintet", "shape": "octahedral", "donors": {"O of H₃SiO₄": 1, "H₂O": 4, "OH": 1}, "the_ligands'_movable_protons_are_on": {"O": 3}, "free_energy_above_it_with_no_outer_waters_kJ_per_mol": {"ωB97M-V": 6.8, "PBE0-D3(BJ)": -31.7, "r²SCAN-D4": -1.9, "LC-ωPBE-D3(BJ)": 4.5}}, {"form": "[Co(H₃SiO₄)(OH)(H₂O)₃]⁺", "spin": "quintet", "shape": "trigonal bipyramidal", "donors": {"O of H₃SiO₄": 1, "OH": 1, "H₂O": 3}, "the_ligands'_movable_protons_are_on": {"O": 3}, "free_energy_above_it_with_no_outer_waters_kJ_per_mol": {"ωB97M-V": 12.1, "PBE0-D3(BJ)": -30.5, "r²SCAN-D4": 6.1, "LC-ωPBE-D3(BJ)": 1.2}}], "B3LYP-D4_harmonic_wavenumbers_cm⁻¹": "51 104 131 148 156 166 178 182 186 196 199 217 232 246 258 261 280 295 322 336 364 384 390 396 417 427 432 480 542 562 602 627 673 720 745 749 759 765 781 793 859 884 905 960 980 1016 1117 1574 1596 1603 1606 3247 3321 3685 3711 3713 3753 3754 3777 3781 3788 3804 3809", "B3LYP-D4_atoms_Å": "Co 0.000 0.000 0.000; O 1.727 -0.714 -0.064; Si 2.020 -2.290 0.077; O 3.615 -2.658 0.045; O 1.481 -2.685 1.602; O 1.248 -3.181 -1.066; O -0.335 -0.723 1.762; O 0.829 1.604 0.820; O 0.296 0.719 -1.771; O -0.807 -1.479 -0.780; O -1.744 0.918 0.105; H -1.749 1.772 -0.363; H -0.275 0.252 -2.408; H -0.129 -0.071 2.455; H 0.359 -2.755 -1.189; H -1.428 -1.859 -0.139; H 0.656 2.436 0.345; H 4.078 -2.647 -0.807; H 1.349 -3.615 1.842; H 0.273 -1.498 1.918; H 1.794 1.476 0.794; H -2.427 0.379 -0.332; H 1.209 0.478 -2.017", "forms_compared_with_outer_waters": {"about": "Each is from its own search, and as DFT left it. Their free energies are by ωB97M-V and the learned potential's vibrations, and are unsure by about 10 kJ/mol. ", "forms": [{"form": "[Co(H₃SiO₄)(OH)(H₂O)₄]⁺", "spin": "singlet", "shape": "octahedral", "donors": {"O of H₃SiO₄": 1, "H₂O": 4, "OH": 1}, "the_ligands'_movable_protons_are_on": {"O": 3}, "free_energy_kJ_per_mol": 0}, {"form": "[Co(H₃SiO₄)(OH)(H₂O)₄]⁺", "spin": "quintet", "shape": "octahedral", "donors": {"O of H₃SiO₄": 1, "H₂O": 4, "OH": 1}, "the_ligands'_movable_protons_are_on": {"O": 3}, "free_energy_kJ_per_mol": 16}]}, "its_clusters_with_outer_waters": [{"hydrogen_bonds_given_to_the_outer_waters": 10, "hydrogen_bonds_taken_from_them": 6, "ωB97M-V_charge_on_them_e": 0.4, "B3LYP-D4_bonds_to_the_centre_Å": {"O of H₃SiO₄": [1.888], "OH": [1.886], "H₂O": [1.945, 1.95, 1.961, 1.97]}, "ωB97M-V_chemical_potential_less_that_with_no_outer_waters_kJ_per_mol": -29.4}], "the_first_cluster's_B3LYP-D4_atoms_Å": "Co 0.000 0.000 0.000; O 1.668 -0.855 0.230; Si 1.889 -2.445 0.373; O 3.484 -2.834 0.370; O 1.216 -2.883 1.806; O 1.167 -3.262 -0.868; O -0.754 -0.935 1.529; O 0.634 1.465 1.154; O 0.711 0.961 -1.554; O -0.636 -1.386 -1.110; O -1.692 0.962 -0.112; H -1.684 1.677 -0.800; H 0.553 0.424 -2.383; H -0.797 -0.340 2.333; H 0.335 -2.749 -1.089; H -1.591 -1.495 -0.955; H 0.252 2.366 0.905; H 3.990 -2.538 -0.432; H 1.183 -3.851 2.043; H -0.178 -1.693 1.792; H 1.617 1.606 1.170; H -2.439 0.346 -0.331; H 1.696 1.023 -1.491; O -1.258 2.966 -1.869; H -1.766 3.219 -2.655; H -0.458 2.507 -2.188; O -0.621 0.794 3.544; H -1.422 1.316 3.705; H -0.097 1.316 2.900; O 0.237 -0.783 -3.488; H -0.258 -1.148 -2.694; H -0.420 -0.622 -4.182; O 4.544 -1.795 -1.935; H 3.831 -2.070 -2.570; H 5.376 -2.121 -2.310; O 2.374 4.781 0.458; H 2.782 3.908 0.671; H 2.724 5.018 -0.413; O 1.385 -5.518 2.301; H 2.321 -5.611 1.991; H 1.405 -5.744 3.244; O 3.398 0.636 -1.016; H 2.837 -0.001 -0.484; H 3.998 0.040 -1.507; O -3.477 -0.978 -0.647; H -4.016 -1.275 0.104; H -4.098 -0.880 -1.386; O 2.364 -2.635 -3.334; H 1.975 -3.022 -2.519; H 1.713 -1.938 -3.566; O -0.225 3.884 0.568; H 0.659 4.308 0.442; H -0.611 3.794 -0.327; O 3.243 2.238 1.115; H 3.843 2.052 1.852; H 3.566 1.702 0.349; O 3.916 -5.460 1.215; H 4.644 -5.498 1.854; H 3.891 -4.524 0.910"}], "run_times": ["a search by a learned potential (OrbMol-v2, with a cheap continuum), with single points by B3LYP-D4 in C-PCM water in PySCF, 2 runs (24 to 27 atoms): 348 to 708 s each on 16 vCPUs (AMD EPYC).", "relaxation of the likeliest forms by B3LYP-D4 in C-PCM water, in PySCF, 5 runs (20 to 24 atoms): 353 to 1,716 s each on 8 vCPUs (AMD EPYC, Intel Xeon).", "a search by a learned potential (OrbMol-v2, with a cheap continuum), with single points and forces by B3LYP-D4 in C-PCM water in PySCF, 6 runs (23 to 27 atoms): 312 to 1,474 s each on 16 vCPUs (AMD EPYC, Intel Xeon).", "a search by a learned potential (OrbMol-v2, with a cheap continuum and a closed-shell stand-in for the centre), with single points and forces by B3LYP-D4 in C-PCM water in PySCF, 2 runs (23 to 24 atoms): 508 to 1,030 s each on 16 vCPUs (AMD EPYC, Intel Xeon).", "relaxation of the likeliest forms by B3LYP-D4 in C-PCM water, in PySCF, 2 runs (23 to 24 atoms): 1,418 to 1,740 s each on 16 vCPUs (AMD EPYC, Intel Xeon).", "a search by a learned potential (OrbMol-v2, with a cheap continuum), with single points by B3LYP-D4 in C-PCM water in PySCF (3 atoms): 18 s on 8 vCPUs (AMD EPYC).", "relaxation of the likeliest forms by B3LYP-D4 in C-PCM water, in PySCF (3 atoms): 17 s on 4 vCPUs (AMD EPYC).", "vibrations by B3LYP-D4 in C-PCM water, in PySCF (3 atoms): 5 s on 4 vCPUs (AMD EPYC).", "def2-TZVPD single points in PySCF, in four functionals in SMD water, and in ωB97M-V also in C-PCM and a vacuum, 17 runs (3 to 24 atoms): 11 to 1,977 s each on 4 vCPUs (AMD EPYC, Intel Xeon).", "vibrations by B3LYP-D4 in C-PCM water, in PySCF, 5 runs (20 to 24 atoms): 834 to 1,796 s each on 16 vCPUs (AMD EPYC, Intel Xeon).", "a search of outer waters by a learned potential (OrbMol-v2, with a cheap continuum), 4 runs (59 to 60 atoms): 714 to 1,153 s each on 32 vCPUs (AMD EPYC, Intel Xeon).", "relaxation with outer waters by B3LYP-D4 in C-PCM water, in PySCF, 3 runs (59 to 60 atoms): 1,423 to 4,529 s each on 32 vCPUs (AMD EPYC).", "def2-TZVPD single points in PySCF, in three functionals in SMD water, 4 runs (59 to 60 atoms): 1,372 to 1,950 s each on 32 vCPUs (AMD EPYC, Intel Xeon).", "vibrations with outer waters by B3LYP-D4 in C-PCM water, in PySCF, 6 runs (59 to 60 atoms): 2,429 to 3,533 s each on 32 vCPUs (AMD EPYC, Intel Xeon).", "relaxation with outer waters by B3LYP-D4 in C-PCM water, in PySCF (59 atoms): 1,345 s on 16 vCPUs (AMD EPYC)."]}